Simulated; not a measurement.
{"series": "Core levels of the products of the adsorption of the monoaminosilanes on bare α-Al₂O₃(0001)", "what_changes": "the amino group", "about": "These values are gathered from the members' own records, and the series may have further members that aren't given here. A pair of members is compared in the methods that have both. The methods disagree on it if two put it in opposite orders, each by more than any stated margin, and it's otherwise too close to tell if one is within that margin. Signs are counted likewise. A percentage is null where the mean size is within the margin. Agreement between methods doesn't show that they're right.", "quantities": [{"quantity": "Si 2p3/2 binding energy from the clean face's vacuum level, in eV", "methods_and_checks": ["Plane-wave PAW DFT in VASP 6.6.1, as the difference of total energies with and without a core hole, corrected on a surface for the hole's periodic images. Each functional takes the same structure, which r²SCAN+rVV10 in our DFT code relaxed, mostly from a learned potential's proposal. Each element's binding energies are tied to one measured line, so the functionals' agreement on their size shows little, and it's their changes between members that test them. The runs have a frozen core, and on our test molecules r²SCAN's 2p shifts of Al, Si, P and S were on average 6 to 7% larger than all-electron PySCF's, by up to 0.6 eV, and some metals' were off by as large a share or more. A small shift whose initial- and final-state parts nearly cancel can be off by a larger one. A member with unlike atoms of an element gives the sort that its note names. Unless the quantity names an element, that atom can be of another element from one member to the next, as the one that binds comes first. Outside metals each face has its own zero, its vacuum level, so a change of binding energy between faces includes that of their potentials, and spectra wouldn't show it as it stands. Members can differ in their site and coverage, and their own records have the known errors."], "members": [{"member": "SiH3(NEt2)", "note": "2p3/2 of Si in C4H12NSi, bonded to 2 H and N, and to O of the surface; its sort is unchecked against measurements", "r²SCAN": 106.96, "HSE06": 107.02, "PBEsol": 106.86}, {"member": "SiH3(NiPr2)", "note": "2p3/2 of Si in C6H16NSi, bonded to 2 H and N, and to O of the surface; its own record has a doubt; its sort is unchecked against measurements", "r²SCAN": 107.07, "HSE06": 107.13, "PBEsol": 106.95}, {"member": "SiH3(NSi2H6)", "note": "2p3/2 of Si in H8NSi3, bonded to 2 H and N, and to 3 O of the surface; its sort is unchecked against measurements", "r²SCAN": 106.25, "HSE06": 106.29, "PBEsol": 106.1}], "agreement": {"margin": 0.1, "all methods": {"on_each_member's_sign": {"agree": 3, "disagree": 0}, "on_each_pair's_order": {"agree": 2, "disagree": 0, "too_close_to_tell": 1}}, "HSE06 against r²SCAN": {"on_each_member's_sign": {"agree": 3, "disagree": 0}, "on_each_pair's_order": {"agree": 3, "disagree": 0}, "mean_difference": 0.0533, "mean_absolute_difference_as_percent_of_the_mean_size": 0.0, "mean_absolute_difference_in_changes_between_members_as_percent_of_their_mean_size": 2.4}, "PBEsol against r²SCAN": {"on_each_member's_sign": {"agree": 3, "disagree": 0}, "on_each_pair's_order": {"agree": 2, "disagree": 0, "too_close_to_tell": 1}, "mean_difference": -0.123, "mean_absolute_difference_as_percent_of_the_mean_size": 0.1, "mean_absolute_difference_in_changes_between_members_as_percent_of_their_mean_size": 6.1}}}, {"quantity": "shift of the named atom's line from the free molecule's, in eV", "methods_and_checks": ["Plane-wave PAW DFT in VASP 6.6.1, as the difference of total energies with and without a core hole, corrected on a surface for the hole's periodic images. Each functional takes the same structure, which r²SCAN+rVV10 in our DFT code relaxed, mostly from a learned potential's proposal. Each element's binding energies are tied to one measured line, so the functionals' agreement on their size shows little, and it's their changes between members that test them. The runs have a frozen core, and on our test molecules r²SCAN's 2p shifts of Al, Si, P and S were on average 6 to 7% larger than all-electron PySCF's, by up to 0.6 eV, and some metals' were off by as large a share or more. A small shift whose initial- and final-state parts nearly cancel can be off by a larger one. A member with unlike atoms of an element gives the sort that its note names. Unless the quantity names an element, that atom can be of another element from one member to the next, as the one that binds comes first. Outside metals each face has its own zero, its vacuum level, so a change of binding energy between faces includes that of their potentials, and spectra wouldn't show it as it stands. Members can differ in their site and coverage, and their own records have the known errors."], "members": [{"member": "SiH3(NEt2)", "note": "2p3/2 of Si in C4H12NSi, bonded to 2 H and N, and to O of the surface; counted from free SiH3(NEt2)'s Si bonded to 3 H and N; its sort is unchecked against measurements", "r²SCAN": 0.41, "HSE06": 0.45, "PBEsol": 0.34}, {"member": "SiH3(NiPr2)", "note": "2p3/2 of Si in C6H16NSi, bonded to 2 H and N, and to O of the surface; counted from free SiH3(NiPr2)'s Si bonded to 3 H and N; its own record has a doubt; its sort is unchecked against measurements", "r²SCAN": 0.66, "HSE06": 0.69, "PBEsol": 0.57}, {"member": "SiH3(NSi2H6)", "note": "2p3/2 of Si in H8NSi3, bonded to 2 H and N, and to 3 O of the surface; counted from free SiH3(NSi2H6)'s Si bonded to 3 H and N; its sort is unchecked against measurements", "r²SCAN": -0.91, "HSE06": -0.86, "PBEsol": -1.0}], "agreement": {"margin": 0.1, "all methods": {"on_each_member's_sign": {"agree": 3, "disagree": 0}, "on_each_pair's_order": {"agree": 3, "disagree": 0}}, "HSE06 against r²SCAN": {"on_each_member's_sign": {"agree": 3, "disagree": 0}, "on_each_pair's_order": {"agree": 3, "disagree": 0}, "mean_difference": 0.04, "mean_absolute_difference_as_percent_of_the_mean_size": 6.1, "mean_absolute_difference_in_changes_between_members_as_percent_of_their_mean_size": 1.3}, "PBEsol against r²SCAN": {"on_each_member's_sign": {"agree": 3, "disagree": 0}, "on_each_pair's_order": {"agree": 3, "disagree": 0}, "mean_difference": -0.0833, "mean_absolute_difference_as_percent_of_the_mean_size": 12.6, "mean_absolute_difference_in_changes_between_members_as_percent_of_their_mean_size": 1.3}}}, {"quantity": "N 1s binding energy from the clean face's vacuum level, in eV", "methods_and_checks": ["Plane-wave PAW DFT in VASP 6.6.1, as the difference of total energies with and without a core hole, corrected on a surface for the hole's periodic images. Each functional takes the same structure, which r²SCAN+rVV10 in our DFT code relaxed, mostly from a learned potential's proposal. Each element's binding energies are tied to one measured line, so the functionals' agreement on their size shows little, and it's their changes between members that test them. The runs have a frozen core, and on our test molecules r²SCAN's 2p shifts of Al, Si, P and S were on average 6 to 7% larger than all-electron PySCF's, by up to 0.6 eV, and some metals' were off by as large a share or more. A small shift whose initial- and final-state parts nearly cancel can be off by a larger one. A member with unlike atoms of an element gives the sort that its note names. Unless the quantity names an element, that atom can be of another element from one member to the next, as the one that binds comes first. Outside metals each face has its own zero, its vacuum level, so a change of binding energy between faces includes that of their potentials, and spectra wouldn't show it as it stands. Members can differ in their site and coverage, and their own records have the known errors."], "members": [{"member": "SiH3(NEt2)", "note": "1s of N in C4H12NSi, bonded to 2 C and Si, and to Al of the surface; its sort is unchecked against measurements", "r²SCAN": 404.45, "HSE06": 404.54, "PBEsol": 404.58}, {"member": "SiH3(NiPr2)", "note": "1s of N in C6H16NSi, bonded to 2 C and Si, and to Al of the surface; its own record has a doubt; its sort is unchecked against measurements", "r²SCAN": 404.56, "HSE06": 404.66, "PBEsol": 404.68}, {"member": "SiH3(NSi2H6)", "note": "1s of N in H8NSi3, bonded to 3 Si, and to Al of the surface; its sort is unchecked against measurements", "r²SCAN": 402.63, "HSE06": 402.66, "PBEsol": 402.78}], "agreement": {"margin": 0.1, "all methods": {"on_each_member's_sign": {"agree": 3, "disagree": 0}, "on_each_pair's_order": {"agree": 2, "disagree": 0, "too_close_to_tell": 1}}, "HSE06 against r²SCAN": {"on_each_member's_sign": {"agree": 3, "disagree": 0}, "on_each_pair's_order": {"agree": 3, "disagree": 0}, "mean_difference": 0.0733, "mean_absolute_difference_as_percent_of_the_mean_size": 0.0, "mean_absolute_difference_in_changes_between_members_as_percent_of_their_mean_size": 3.6}, "PBEsol against r²SCAN": {"on_each_member's_sign": {"agree": 3, "disagree": 0}, "on_each_pair's_order": {"agree": 2, "disagree": 0, "too_close_to_tell": 1}, "mean_difference": 0.133, "mean_absolute_difference_as_percent_of_the_mean_size": 0.0, "mean_absolute_difference_in_changes_between_members_as_percent_of_their_mean_size": 1.6}}}, {"quantity": "C 1s binding energy from the clean face's vacuum level, in eV", "methods_and_checks": ["Plane-wave PAW DFT in VASP 6.6.1, as the difference of total energies with and without a core hole, corrected on a surface for the hole's periodic images. Each functional takes the same structure, which r²SCAN+rVV10 in our DFT code relaxed, mostly from a learned potential's proposal. Each element's binding energies are tied to one measured line, so the functionals' agreement on their size shows little, and it's their changes between members that test them. The runs have a frozen core, and on our test molecules r²SCAN's 2p shifts of Al, Si, P and S were on average 6 to 7% larger than all-electron PySCF's, by up to 0.6 eV, and some metals' were off by as large a share or more. A small shift whose initial- and final-state parts nearly cancel can be off by a larger one. A member with unlike atoms of an element gives the sort that its note names. Unless the quantity names an element, that atom can be of another element from one member to the next, as the one that binds comes first. Outside metals each face has its own zero, its vacuum level, so a change of binding energy between faces includes that of their potentials, and spectra wouldn't show it as it stands. Members can differ in their site and coverage, and their own records have the known errors."], "members": [{"member": "SiH3(NEt2)", "note": "1s of C in C4H12NSi, bonded to 2 H, N and C; its sort is unchecked against measurements", "r²SCAN": 291.04, "HSE06": 291.1, "PBEsol": 291.04}, {"member": "SiH3(NiPr2)", "note": "1s of C in C6H16NSi, bonded to H, 2 C and N; its own record has a doubt; its sort is unchecked against measurements", "r²SCAN": 291.33, "HSE06": 291.41, "PBEsol": 291.36}], "agreement": {"margin": 0.1, "all methods": {"on_each_member's_sign": {"agree": 2, "disagree": 0}, "on_each_pair's_order": {"agree": 1, "disagree": 0}}, "HSE06 against r²SCAN": {"on_each_member's_sign": {"agree": 2, "disagree": 0}, "on_each_pair's_order": {"agree": 1, "disagree": 0}, "mean_difference": 0.07, "mean_absolute_difference_as_percent_of_the_mean_size": 0.0, "mean_absolute_difference_in_changes_between_members_as_percent_of_their_mean_size": 6.9}, "PBEsol against r²SCAN": {"on_each_member's_sign": {"agree": 2, "disagree": 0}, "on_each_pair's_order": {"agree": 1, "disagree": 0}, "mean_difference": 0.015, "mean_absolute_difference_as_percent_of_the_mean_size": 0.0, "mean_absolute_difference_in_changes_between_members_as_percent_of_their_mean_size": 10.3}}}, {"quantity": "shift from the substrate's own line, of a surface atom that the species has changed, in eV", "methods_and_checks": ["Plane-wave PAW DFT in VASP 6.6.1, as the difference of total energies with and without a core hole, corrected on a surface for the hole's periodic images. Each functional takes the same structure, which r²SCAN+rVV10 in our DFT code relaxed, mostly from a learned potential's proposal. Each element's binding energies are tied to one measured line, so the functionals' agreement on their size shows little, and it's their changes between members that test them. The runs have a frozen core, and on our test molecules r²SCAN's 2p shifts of Al, Si, P and S were on average 6 to 7% larger than all-electron PySCF's, by up to 0.6 eV, and some metals' were off by as large a share or more. A small shift whose initial- and final-state parts nearly cancel can be off by a larger one. A member with unlike atoms of an element gives the sort that its note names. Unless the quantity names an element, that atom can be of another element from one member to the next, as the one that binds comes first. Outside metals each face has its own zero, its vacuum level, so a change of binding energy between faces includes that of their potentials, and spectra wouldn't show it as it stands. Members can differ in their site and coverage, and their own records have the known errors."], "members": [{"member": "SiH3(NEt2)", "note": "1s of surface O bonded to 2 Al, and to Si of the species; its sort is unchecked against measurements", "r²SCAN": 1.57, "HSE06": 1.58, "PBEsol": 1.48}, {"member": "SiH3(NiPr2)", "note": "1s of surface O bonded to 2 Al, and to Si of the species; its own record has a doubt; its sort is unchecked against measurements", "r²SCAN": 1.94, "HSE06": 1.96, "PBEsol": 1.84}, {"member": "SiH3(NSi2H6)", "note": "1s of surface O bonded to 3 Al, and to Si of the species; the mean of 1 at 0.33 and 2 at 1.04 in r²SCAN; its sort is unchecked against measurements", "r²SCAN": 0.8, "HSE06": 0.82, "PBEsol": 0.77}], "agreement": {"margin": 0.1, "all methods": {"on_each_member's_sign": {"agree": 3, "disagree": 0}, "on_each_pair's_order": {"agree": 3, "disagree": 0}}, "HSE06 against r²SCAN": {"on_each_member's_sign": {"agree": 3, "disagree": 0}, "on_each_pair's_order": {"agree": 3, "disagree": 0}, "mean_difference": 0.0167, "mean_absolute_difference_as_percent_of_the_mean_size": 1.2, "mean_absolute_difference_in_changes_between_members_as_percent_of_their_mean_size": 0.9}, "PBEsol against r²SCAN": {"on_each_member's_sign": {"agree": 3, "disagree": 0}, "on_each_pair's_order": {"agree": 3, "disagree": 0}, "mean_difference": -0.0733, "mean_absolute_difference_as_percent_of_the_mean_size": 5.1, "mean_absolute_difference_in_changes_between_members_as_percent_of_their_mean_size": 6.1}}}]}